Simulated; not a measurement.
{"formula": "La2AgMnSe5", "space_group": "Cmcm", "property": "orbital make-up of the electronic states", "method": {"name": "r²SCAN, with Löwdin's projections of the states", "program": "our DFT code", "known_error": "In our tests on 61 crystals, our DFT code and VASP agreed within 0.05 eV on a centre and 1 point on a share nine times in ten, but another choice of orbitals often changes a share by 10 to 60% of itself, and typically moves a centre by 0.1 eV, or by 0.3 for an early metal's d and 0.7 for a metal's p."}, "notes": ["Our DFT code projects the states on free atoms' orbitals, made orthogonal by Löwdin's method, and our own script averages over energy, so counts and shares are approximate.", "A shell's centre is the mean energy of the middle 80% of its filled states, over all its element's atoms, and its marks are the means around their 10% and 90% points. Its count includes its share of the bonds, so a formally empty shell has one too.", "Energies are from the Fermi level, and states are counted down to −12 eV, or −17 for La 5d and Se 4p. A shell may have gaps between its marks, so its centre is a mean and needn't be a level. Weight in a distant band can pull a mark far out, and the centre too.", "Densities of states are of both spins, and are converged to about 5%, except beside narrow peaks and in dips. Those at the Fermi level are averaged over about 0.1 eV, so beside a steep edge they take in its tail.", "The rest of the states lies in shells that aren't named, such as most elements' outer s, or in no orbital, as between the atoms. Most metals' empty p shells aren't projected on, so their neighbours' counts and shares take in part of that weight.", "The d shell of La is wide enough to take in part of the neighbours' states, so its weight in the filled states and at the Fermi level can be too high.", "The f shell of La is empty in the free atom, so its count is mixed in from other states, and its weight in the filled states and at the Fermi level depends much on the projection.", "These states are calculated without spin–orbit coupling, which would split Se 4p.", "The remaining notes are on the crystal's structure and ground state.", "Without a U, r²SCAN can turn an insulating sulfide or selenide with moments into a metal, as r²SCAN did GaV₄S₈ in our tests, though most such metals had no gap in HSE06 either.", "r²SCAN can give a metal moments that are too large, or that the real one lacks, and can choose the wrong order."], "values": {"filled_shells": {"Ag 4d": {"electrons_per_atom": 9.7, "centre_eV": -4.18, "lower_mark_eV": -5.1, "upper_mark_eV": -2.3}, "La 5d": {"electrons_per_atom": 1.8, "centre_eV": null, "lower_mark_eV": null, "upper_mark_eV": -1.6}, "La 4f": {"electrons_per_atom": 0.2, "centre_eV": -2.06, "lower_mark_eV": -3.8, "upper_mark_eV": -0.5}, "Mn 3d": {"electrons_per_atom": 5.3, "centre_eV": -3.43, "lower_mark_eV": -4.7, "upper_mark_eV": -1.5}, "Se 4p": {"electrons_per_atom": 4.7, "centre_eV": -3.01, "lower_mark_eV": -5.0, "upper_mark_eV": -1.0}}, "states_at_the_fermi_level_per_eV_per_atom": 0.27, "mean_states_per_eV_per_atom_in_ranges_from_the_fermi_level": {"−1.5 to 0 eV": 0.38, "−0.3 to 0 eV": 0.33, "0 to 0.3 eV": 0.26, "0 to 1.5 eV": 0.18}, "shares_at_the_fermi_level_percent": {"Se 4p": 67, "Mn 3d": 11, "Ag 4d": 8, "La 5d": 6, "La 4f": 3, "the rest": 5}, "states_at_the_fermi_level_per_eV_per_atom_of_its_element": {"Ag 4d": 0.21, "La 5d": 0.072, "La 4f": 0.038, "Mn 3d": 0.26, "Se 4p": 0.33}}, "structure": {"cell": {"a": 4.192, "b": 18.726, "c": 11.147}, "sites": [["Ag", "4c", 0, 0.0023, 0.25], ["La", "8f", 0, 0.3772, 0.0303], ["Mn", "4c", 0, 0.7173, 0.25], ["Se", "4a", 0, 0, 0], ["Se", "4c", 0, 0.5843, 0.25], ["Se", "4c", 0, 0.8591, 0.25], ["Se", "8f", 0, 0.2164, 0.0982]], "relaxed_in": "r²SCAN", "starting_structure": "a calculated one from the Alexandria database"}, "ground_state": {"method": "r²SCAN", "program": "our DFT code", "energy_above_hull_meV_per_atom": 75, "magnetic_order": "ferromagnetic"}, "notes_on_the_results": {"notes": ["Part of La 5d lies far down, among the s bands, which pull its lower mark down to −11.6 eV, and can pull its centre too, which comes out at −3.90 eV, so neither is given as a value.", "Within 1.5 eV of the Fermi level the density of states, per eV and atom and averaged over about 0.1 eV, is highest (0.51) at the upper end of that range. Within 1.5 eV of the Fermi level it is lowest (0.039) at +0.70 eV."]}, "run_times": {"this_property": ["Our DFT code, r²SCAN single point with density of states (18 atoms, 324 k-points, 1,536-point k-mesh for the density of states, spin-polarised): 6.9 min on 16 vCPUs (AMD EPYC)."]}}